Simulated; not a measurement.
{"series": "Monolayers of SnS's type, with X and S above, X and Se below", "what_changes": "the element X", "about": "These values are gathered from the members' own records, and the series may have further members that aren't given here. A pair of members is compared in the methods that have both. The methods disagree on it if two put it in opposite orders, each by more than any stated margin, and it's otherwise too close to tell if one is within that margin. Signs are counted likewise. A percentage is null where the mean size is within the margin. Agreement between methods doesn't show that they're right.", "quantities": [{"quantity": "the size of the polarisation along x, in pC/m", "methods_and_checks": ["Plane-wave PAW DFT in VASP, for free-standing layers with static nuclei, each in its method's own structure. Any values in HSE06 or the RPA are instead single points on the r²SCAN+rVV10 structures. Each layer's type of structure is assumed, and it may never have been made in that form. The layer has two puckered planes, in a rectangular cell of 4 atoms. Its polar shift is the metals' along x (armchair), against the chalcogens that they face across the layer. The barrier is the top of the path over the polar form, with that form's lattice held. A free lattice could instead turn its polar axis by way of the form with the shift along the diagonal, which lies far lower. Polarisations, energies and gaps weren't checked against measurements. r²SCAN+rVV10's polar displacements are 21% off those measured in bulk crystals."], "members": [{"member": "Ge₂SSe (Ge and S above, Ge and Se below)", "note": "In r²SCAN+rVV10 another form lies lower. Its own record lists a doubt.", "r²SCAN+rVV10": 524.0, "r²SCAN": 536.0, "PBEsol": 330.0, "LDA": 328.0, "HSE06": 520.0}, {"member": "Pb₂SSe (Pb and S above, Pb and Se below)", "r²SCAN+rVV10": 97.0, "r²SCAN": 122.0, "HSE06": 96.0, "PBEsol": 0.0, "LDA": 0.0}, {"member": "Si₂SSe (Si and S above, Si and Se below)", "note": "In r²SCAN+rVV10, r²SCAN, PBEsol and LDA another form lies lower. In PBEsol and LDA its energies are single points with 20×20 k-points, which is finer than in most cases. Its own record lists a doubt.", "r²SCAN+rVV10": 621.0, "r²SCAN": 622.0, "HSE06": 620.0}, {"member": "Sn₂SSe (Sn and S above, Sn and Se below)", "note": "In PBEsol and LDA its energies are single points with 20×20 k-points, which is finer than in most cases.", "r²SCAN+rVV10": 333.0, "r²SCAN": 373.0, "PBEsol": 177.0, "LDA": 172.0, "HSE06": 331.0}], "agreement": {"margin": 2.0, "all methods": {"on_each_member's_sign": {"agree": 3, "disagree": 0, "too_close_to_tell": 1}, "on_each_pair's_order": {"agree": 6, "disagree": 0}}, "r²SCAN against r²SCAN+rVV10": {"on_each_member's_sign": {"agree": 4, "disagree": 0}, "on_each_pair's_order": {"agree": 6, "disagree": 0}, "mean_difference": 19.5, "mean_absolute_difference_as_percent_of_the_mean_size": 5.0, "mean_absolute_difference_in_changes_between_members_as_percent_of_their_mean_size": 7.4}, "HSE06 against r²SCAN+rVV10": {"on_each_member's_sign": {"agree": 4, "disagree": 0}, "on_each_pair's_order": {"agree": 6, "disagree": 0}, "mean_difference": -2.0, "mean_absolute_difference_as_percent_of_the_mean_size": 0.5, "mean_absolute_difference_in_changes_between_members_as_percent_of_their_mean_size": 0.6}, "PBEsol against r²SCAN+rVV10": {"on_each_member's_sign": {"agree": 2, "disagree": 0, "too_close_to_tell": 1}, "on_each_pair's_order": {"agree": 3, "disagree": 0}, "mean_difference": -149.0, "mean_absolute_difference_as_percent_of_the_mean_size": 46.9, "mean_absolute_difference_in_changes_between_members_as_percent_of_their_mean_size": 22.7}, "LDA against r²SCAN+rVV10": {"on_each_member's_sign": {"agree": 2, "disagree": 0, "too_close_to_tell": 1}, "on_each_pair's_order": {"agree": 3, "disagree": 0}, "mean_difference": -151.0, "mean_absolute_difference_as_percent_of_the_mean_size": 47.6, "mean_absolute_difference_in_changes_between_members_as_percent_of_their_mean_size": 23.2}}}, {"quantity": "the barrier to uniform reversal with the lattice held, in meV per cell", "methods_and_checks": ["Plane-wave PAW DFT in VASP, for free-standing layers with static nuclei, each in its method's own structure. Any values in HSE06 or the RPA are instead single points on the r²SCAN+rVV10 structures. Each layer's type of structure is assumed, and it may never have been made in that form. The layer has two puckered planes, in a rectangular cell of 4 atoms. Its polar shift is the metals' along x (armchair), against the chalcogens that they face across the layer. The barrier is the top of the path over the polar form, with that form's lattice held. A free lattice could instead turn its polar axis by way of the form with the shift along the diagonal, which lies far lower. Polarisations, energies and gaps weren't checked against measurements. r²SCAN+rVV10's polar displacements are 21% off those measured in bulk crystals."], "members": [{"member": "Ge₂SSe (Ge and S above, Ge and Se below)", "note": "In r²SCAN+rVV10 another form lies lower. Its own record lists a doubt.", "r²SCAN+rVV10": 594.57, "r²SCAN": 689.68, "PBEsol": 60.71, "LDA": 51.52, "HSE06": 571.13}, {"member": "Pb₂SSe (Pb and S above, Pb and Se below)", "r²SCAN+rVV10": 1.5, "r²SCAN": 4.0, "HSE06": 2.0}, {"member": "Si₂SSe (Si and S above, Si and Se below)", "note": "In r²SCAN+rVV10, r²SCAN, PBEsol and LDA another form lies lower. In PBEsol and LDA its energies are single points with 20×20 k-points, which is finer than in most cases. Its own record lists a doubt.", "r²SCAN": 961.85, "PBEsol": 351.44, "LDA": 182.9}, {"member": "Sn₂SSe (Sn and S above, Sn and Se below)", "note": "In PBEsol and LDA its energies are single points with 20×20 k-points, which is finer than in most cases.", "r²SCAN+rVV10": 117.92, "r²SCAN": 193.12, "PBEsol": 8.27, "LDA": 6.62, "HSE06": 111.83}], "agreement": {"margin": 0.5, "all methods": {"on_each_member's_sign": {"agree": 4, "disagree": 0}, "on_each_pair's_order": {"agree": 5, "disagree": 0}}, "r²SCAN+rVV10 against r²SCAN": {"on_each_member's_sign": {"agree": 3, "disagree": 0}, "on_each_pair's_order": {"agree": 3, "disagree": 0}, "mean_difference": -57.6, "mean_absolute_difference_as_percent_of_the_mean_size": 19.5, "mean_absolute_difference_in_changes_between_members_as_percent_of_their_mean_size": 13.5}, "PBEsol against r²SCAN": {"on_each_member's_sign": {"agree": 3, "disagree": 0}, "on_each_pair's_order": {"agree": 3, "disagree": 0}, "mean_difference": -475.0, "mean_absolute_difference_as_percent_of_the_mean_size": 77.2, "mean_absolute_difference_in_changes_between_members_as_percent_of_their_mean_size": 57.8}, "LDA against r²SCAN": {"on_each_member's_sign": {"agree": 3, "disagree": 0}, "on_each_pair's_order": {"agree": 3, "disagree": 0}, "mean_difference": -535.0, "mean_absolute_difference_as_percent_of_the_mean_size": 86.9, "mean_absolute_difference_in_changes_between_members_as_percent_of_their_mean_size": 77.1}, "HSE06 against r²SCAN": {"on_each_member's_sign": {"agree": 3, "disagree": 0}, "on_each_pair's_order": {"agree": 3, "disagree": 0}, "mean_difference": -67.3, "mean_absolute_difference_as_percent_of_the_mean_size": 22.8, "mean_absolute_difference_in_changes_between_members_as_percent_of_their_mean_size": 17.0}}}, {"quantity": "the energy with no polar shift over the polar form's, on that form's lattice, in meV per cell", "methods_and_checks": ["Plane-wave PAW DFT in VASP, for free-standing layers with static nuclei, each in its method's own structure. Any values in HSE06 or the RPA are instead single points on the r²SCAN+rVV10 structures. Each layer's type of structure is assumed, and it may never have been made in that form. The layer has two puckered planes, in a rectangular cell of 4 atoms. Its polar shift is the metals' along x (armchair), against the chalcogens that they face across the layer. The barrier is the top of the path over the polar form, with that form's lattice held. A free lattice could instead turn its polar axis by way of the form with the shift along the diagonal, which lies far lower. Polarisations, energies and gaps weren't checked against measurements. r²SCAN+rVV10's polar displacements are 21% off those measured in bulk crystals."], "members": [{"member": "Ge₂SSe (Ge and S above, Ge and Se below)", "note": "In r²SCAN+rVV10 another form lies lower. Its own record lists a doubt.", "r²SCAN+rVV10": 757.12, "r²SCAN": 910.21, "PBEsol": 77.36, "LDA": 67.57, "HSE06": 717.1}, {"member": "Pb₂SSe (Pb and S above, Pb and Se below)", "r²SCAN+rVV10": 3.08, "r²SCAN": 8.16, "PBEsol": 0.0, "LDA": 0.0, "HSE06": 4.63}, {"member": "Si₂SSe (Si and S above, Si and Se below)", "note": "In r²SCAN+rVV10, r²SCAN, PBEsol and LDA another form lies lower. In PBEsol and LDA its energies are single points with 20×20 k-points, which is finer than in most cases. Its own record lists a doubt.", "r²SCAN+rVV10": 1302.41, "r²SCAN": 1421.6, "PBEsol": 410.53, "LDA": 195.23, "HSE06": 1331.33}, {"member": "Sn₂SSe (Sn and S above, Sn and Se below)", "note": "In PBEsol and LDA its energies are single points with 20×20 k-points, which is finer than in most cases.", "r²SCAN+rVV10": 139.88, "r²SCAN": 234.69, "PBEsol": 13.9, "LDA": 11.03, "HSE06": 130.19}], "agreement": {"margin": 0.5, "all methods": {"on_each_member's_sign": {"agree": 3, "disagree": 0, "too_close_to_tell": 1}, "on_each_pair's_order": {"agree": 6, "disagree": 0}}, "r²SCAN against r²SCAN+rVV10": {"on_each_member's_sign": {"agree": 4, "disagree": 0}, "on_each_pair's_order": {"agree": 6, "disagree": 0}, "mean_difference": 93.0, "mean_absolute_difference_as_percent_of_the_mean_size": 16.9, "mean_absolute_difference_in_changes_between_members_as_percent_of_their_mean_size": 10.4}, "PBEsol against r²SCAN+rVV10": {"on_each_member's_sign": {"agree": 3, "disagree": 0, "too_close_to_tell": 1}, "on_each_pair's_order": {"agree": 6, "disagree": 0}, "mean_difference": -425.0, "mean_absolute_difference_as_percent_of_the_mean_size": 77.2, "mean_absolute_difference_in_changes_between_members_as_percent_of_their_mean_size": 71.3}, "LDA against r²SCAN+rVV10": {"on_each_member's_sign": {"agree": 3, "disagree": 0, "too_close_to_tell": 1}, "on_each_pair's_order": {"agree": 6, "disagree": 0}, "mean_difference": -482.0, "mean_absolute_difference_as_percent_of_the_mean_size": 87.6, "mean_absolute_difference_in_changes_between_members_as_percent_of_their_mean_size": 85.8}, "HSE06 against r²SCAN+rVV10": {"on_each_member's_sign": {"agree": 4, "disagree": 0}, "on_each_pair's_order": {"agree": 6, "disagree": 0}, "mean_difference": -4.81, "mean_absolute_difference_as_percent_of_the_mean_size": 3.6, "mean_absolute_difference_in_changes_between_members_as_percent_of_their_mean_size": 4.8}}}, {"quantity": "the polar shift along x, in Å", "methods_and_checks": ["Plane-wave PAW DFT in VASP, for free-standing layers with static nuclei, each in its method's own structure. Any values in HSE06 or the RPA are instead single points on the r²SCAN+rVV10 structures. Each layer's type of structure is assumed, and it may never have been made in that form. The layer has two puckered planes, in a rectangular cell of 4 atoms. Its polar shift is the metals' along x (armchair), against the chalcogens that they face across the layer. The barrier is the top of the path over the polar form, with that form's lattice held. A free lattice could instead turn its polar axis by way of the form with the shift along the diagonal, which lies far lower. Polarisations, energies and gaps weren't checked against measurements. r²SCAN+rVV10's polar displacements are 21% off those measured in bulk crystals."], "members": [{"member": "Ge₂SSe (Ge and S above, Ge and Se below)", "note": "In r²SCAN+rVV10 another form lies lower. Its own record lists a doubt.", "r²SCAN+rVV10": 0.647, "r²SCAN": 0.706, "PBEsol": 0.308, "LDA": 0.29}, {"member": "Pb₂SSe (Pb and S above, Pb and Se below)", "r²SCAN+rVV10": 0.126, "r²SCAN": 0.164, "PBEsol": 0.004, "LDA": 0.0}, {"member": "Si₂SSe (Si and S above, Si and Se below)", "note": "In r²SCAN+rVV10, r²SCAN, PBEsol and LDA another form lies lower. In PBEsol and LDA its energies are single points with 20×20 k-points, which is finer than in most cases. Its own record lists a doubt.", "r²SCAN+rVV10": 0.799, "r²SCAN": 0.841, "PBEsol": 0.522, "LDA": 0.393}, {"member": "Sn₂SSe (Sn and S above, Sn and Se below)", "note": "In PBEsol and LDA its energies are single points with 20×20 k-points, which is finer than in most cases.", "r²SCAN+rVV10": 0.42, "r²SCAN": 0.499, "PBEsol": 0.195, "LDA": 0.181}], "agreement": {"margin": 0.01, "all methods": {"on_each_member's_sign": {"agree": 3, "disagree": 0, "too_close_to_tell": 1}, "on_each_pair's_order": {"agree": 6, "disagree": 0}}, "r²SCAN against r²SCAN+rVV10": {"on_each_member's_sign": {"agree": 4, "disagree": 0}, "on_each_pair's_order": {"agree": 6, "disagree": 0}, "mean_difference": 0.0545, "mean_absolute_difference_as_percent_of_the_mean_size": 10.9, "mean_absolute_difference_in_changes_between_members_as_percent_of_their_mean_size": 6.2}, "PBEsol against r²SCAN+rVV10": {"on_each_member's_sign": {"agree": 3, "disagree": 0, "too_close_to_tell": 1}, "on_each_pair's_order": {"agree": 6, "disagree": 0}, "mean_difference": -0.241, "mean_absolute_difference_as_percent_of_the_mean_size": 48.3, "mean_absolute_difference_in_changes_between_members_as_percent_of_their_mean_size": 31.3}, "LDA against r²SCAN+rVV10": {"on_each_member's_sign": {"agree": 3, "disagree": 0, "too_close_to_tell": 1}, "on_each_pair's_order": {"agree": 6, "disagree": 0}, "mean_difference": -0.282, "mean_absolute_difference_as_percent_of_the_mean_size": 56.6, "mean_absolute_difference_in_changes_between_members_as_percent_of_their_mean_size": 42.7}}}, {"quantity": "the gap, in eV", "methods_and_checks": ["Plane-wave PAW DFT in VASP, for free-standing layers with static nuclei, each in its method's own structure. Any values in HSE06 or the RPA are instead single points on the r²SCAN+rVV10 structures. Each layer's type of structure is assumed, and it may never have been made in that form. The layer has two puckered planes, in a rectangular cell of 4 atoms. Its polar shift is the metals' along x (armchair), against the chalcogens that they face across the layer. The barrier is the top of the path over the polar form, with that form's lattice held. A free lattice could instead turn its polar axis by way of the form with the shift along the diagonal, which lies far lower. Polarisations, energies and gaps weren't checked against measurements. r²SCAN+rVV10's polar displacements are 21% off those measured in bulk crystals."], "members": [{"member": "Ge₂SSe (Ge and S above, Ge and Se below)", "note": "In r²SCAN+rVV10 another form lies lower. Its own record lists a doubt.", "r²SCAN+rVV10": 1.831, "r²SCAN": 1.953, "PBEsol": 1.024, "PBEsol with spin–orbit coupling": 0.986, "LDA": 0.962, "HSE06": 2.168}, {"member": "Pb₂SSe (Pb and S above, Pb and Se below)", "r²SCAN+rVV10": 1.812, "r²SCAN": 1.865, "PBEsol": 1.254, "LDA": 1.178, "HSE06": 2.042}, {"member": "Si₂SSe (Si and S above, Si and Se below)", "note": "In r²SCAN+rVV10, r²SCAN, PBEsol and LDA another form lies lower. In PBEsol and LDA its energies are single points with 20×20 k-points, which is finer than in most cases. Its own record lists a doubt.", "r²SCAN+rVV10": 1.523, "r²SCAN": 1.534, "PBEsol": 0.519, "PBEsol with spin–orbit coupling": 0.499, "LDA": 0.362, "HSE06": 1.976}, {"member": "Sn₂SSe (Sn and S above, Sn and Se below)", "note": "In PBEsol and LDA its energies are single points with 20×20 k-points, which is finer than in most cases.", "r²SCAN+rVV10": 1.558, "r²SCAN": 1.637, "PBEsol": 0.905, "PBEsol with spin–orbit coupling": 0.814, "LDA": 0.868, "HSE06": 1.814}], "agreement": {"margin": 0.02, "all methods": {"on_each_member's_sign": {"agree": 4, "disagree": 0}, "on_each_pair's_order": {"agree": 4, "disagree": 2}}, "r²SCAN against r²SCAN+rVV10": {"on_each_member's_sign": {"agree": 4, "disagree": 0}, "on_each_pair's_order": {"agree": 5, "disagree": 0, "too_close_to_tell": 1}, "mean_difference": 0.0663, "mean_absolute_difference_as_percent_of_the_mean_size": 3.9, "mean_absolute_difference_in_changes_between_members_as_percent_of_their_mean_size": 30.5}, "PBEsol against r²SCAN+rVV10": {"on_each_member's_sign": {"agree": 4, "disagree": 0}, "on_each_pair's_order": {"agree": 5, "disagree": 0, "too_close_to_tell": 1}, "mean_difference": -0.756, "mean_absolute_difference_as_percent_of_the_mean_size": 44.9, "mean_absolute_difference_in_changes_between_members_as_percent_of_their_mean_size": 126.7}, "LDA against r²SCAN+rVV10": {"on_each_member's_sign": {"agree": 4, "disagree": 0}, "on_each_pair's_order": {"agree": 5, "disagree": 0, "too_close_to_tell": 1}, "mean_difference": -0.839, "mean_absolute_difference_as_percent_of_the_mean_size": 49.9, "mean_absolute_difference_in_changes_between_members_as_percent_of_their_mean_size": 149.4}, "HSE06 against r²SCAN+rVV10": {"on_each_member's_sign": {"agree": 4, "disagree": 0}, "on_each_pair's_order": {"agree": 4, "disagree": 1, "too_close_to_tell": 1}, "mean_difference": 0.319, "mean_absolute_difference_as_percent_of_the_mean_size": 19.0, "mean_absolute_difference_in_changes_between_members_as_percent_of_their_mean_size": 63.7}, "PBEsol with spin–orbit coupling against r²SCAN+rVV10": {"on_each_member's_sign": {"agree": 3, "disagree": 0}, "on_each_pair's_order": {"agree": 3, "disagree": 0}, "mean_difference": -0.871, "mean_absolute_difference_as_percent_of_the_mean_size": 53.2, "mean_absolute_difference_in_changes_between_members_as_percent_of_their_mean_size": 90.9}}}]}